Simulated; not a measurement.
{"formula": "Ti5NbRu6", "space_group": "Immm", "property": "orbital make-up of the electronic states", "method": {"name": "r²SCAN, with Löwdin's projections of the states", "program": "our DFT code", "known_error": "In our tests on 61 crystals, our DFT code and VASP agreed within 0.05 eV on a centre and 1 point on a share nine times in ten, but another choice of orbitals often changes a share by 10 to 60% of itself, and typically moves a centre by 0.1 eV, or by 0.3 for an early metal's d and 0.7 for a metal's p."}, "notes": ["Our DFT code projects the states on free atoms' orbitals, made orthogonal by Löwdin's method, and our own script averages over energy, so counts and shares are approximate.", "A shell's centre is the mean energy of the middle 80% of its filled states, over all its element's atoms, and its marks are the means around their 10% and 90% points. Its count includes its share of the bonds, so a formally empty shell has one too.", "Energies are from the Fermi level, and states are counted down to −12 eV, or −17 for Ti 3d and Nb 4d. A shell may have gaps between its marks, so its centre is a mean and needn't be a level. Weight in a distant band can pull a mark far out, and the centre too.", "Densities of states are of both spins, and are converged to about 5%, except beside narrow peaks and in dips. Those at the Fermi level are averaged over about 0.1 eV, so beside a steep edge they take in its tail.", "The rest of the states lies in shells that aren't named, such as most elements' outer s, or in no orbital, as between the atoms. Most metals' empty p shells aren't projected on, so their neighbours' counts and shares take in part of that weight."], "structure": {"cell": {"a": 4.358, "b": 6.164, "c": 13.073}, "sites": [["Ti", "2a", 0, 0, 0], ["Ti", "4i", 0, 0, 0.3318], ["Ti", "4j", 0.5, 0, 0.1671], ["Nb", "2d", 0.5, 0, 0.5], ["Ru", "4h", 0, 0.2528, 0.5], ["Ru", "8l", 0, 0.2487, 0.1674]], "relaxed_in": "r²SCAN", "starting_structure": "a calculated one from the Alexandria database"}, "values": {"filled_shells": {"Ti 3d": {"electrons_per_atom": 2.7, "centre_eV": -2.94, "lower_mark_eV": -4.8, "upper_mark_eV": -1.0}, "Nb 4d": {"electrons_per_atom": 4.1, "centre_eV": -3.63, "lower_mark_eV": -5.2, "upper_mark_eV": -1.3}, "Ru 4d": {"electrons_per_atom": 7.4, "centre_eV": -3.32, "lower_mark_eV": -4.9, "upper_mark_eV": -1.8}}, "states_at_the_fermi_level_per_eV_per_atom": 0.26, "mean_states_per_eV_per_atom_in_ranges_from_the_fermi_level": {"−1.5 to 0 eV": 0.35, "−0.3 to 0 eV": 0.27, "0 to 0.3 eV": 0.31, "0 to 1.5 eV": 1.58}, "shares_at_the_fermi_level_percent": {"Ti 3d": 47, "Ru 4d": 27, "Nb 4d": 11, "the rest": 14}, "states_at_the_fermi_level_per_eV_per_atom_of_its_element": {"Ti 3d": 0.3, "Nb 4d": 0.36, "Ru 4d": 0.14}}, "ground_state": {"method": "r²SCAN", "program": "our DFT code", "energy_above_hull_meV_per_atom": 3, "magnetic_order": "none"}, "notes_on_the_results": {"notes": ["Within 1.5 eV of the Fermi level the density of states, per eV and atom and averaged over about 0.1 eV, is highest (2.47) at +0.80 eV. Within 1.5 eV of the Fermi level it is lowest (0.18) at −0.40 eV."]}, "run_times": {"this_property": ["Our DFT code, r²SCAN single point with density of states (12 atoms, 9×9×9 k-mesh, 16×16×16 k-mesh for the density of states): 63 s on 16 vCPUs (AMD EPYC)."]}}